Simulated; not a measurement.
{"formula": "Ta2NbMo3", "space_group": "P4/mmm", "property": "relaxed structure and formation energy", "method": {"name": "r²SCAN", "program": "dft", "known_error": "On alloys and other crystals with few anions or none in our tests, it missed measured formation enthalpies by 0.05 eV per atom and volumes by 1.5% on average. Its competing phases and elements may have used any of our builds. Put on one zero, their energies agreed within 0.13 meV per atom in nine of ten, but about one magnetic run in fifty ended in another state."}, "notes": ["A learned potential took the relaxation's first steps, and DFT finished it. No distortion of lower symmetry was looked for, except any that an order of spins or orbitals brings, so the crystal may be unstable against one.", "The values with spin–orbit coupling rest on a further run, with no atom moved. All the others leave it out.", "The hull is built from a list of measured and predicted phases of these elements, in the same method. Most of those were relaxed by a learned potential and then loosely by DFT, which in a few left the potential's cell as it was.", "In our tests the cohesive energies of 22 transition metals missed by 0.4 eV per atom on average, and a compound carries its elements' errors in proportion.", "The states at the Fermi level are averaged over about 0.1 eV.", "A label such as Mo1 counts that element's sites, in the structure's order.", "The formation energy is relative to bcc Ta, bcc Nb and bcc Mo.", "Our list of phases has no other structure of this formula, so none was compared."], "values": {"formation_energy_eV_per_atom": -0.176, "energy_above_hull_meV_per_atom": 2, "cohesive_energy_eV_per_atom": 6.72, "band_gap_eV": 0.0, "states_at_fermi_level_per_eV_per_atom": 0.56, "unenhanced_sommerfeld_coefficient_mJ_per_K2_per_mol_of_atoms": 1.32, "density_g_per_cm3": 12.35, "volume_Å3_per_atom": 16.64, "magnetic_order": "none", "formation_energy_with_spin_orbit_eV_per_atom": -0.182, "band_gap_with_spin_orbit_eV": 0.0, "states_at_fermi_level_with_spin_orbit_per_eV_per_atom": 0.53, "dimensions_of_bonding": 3, "is_polar": false, "nearest_neighbours_Å": {"Nb–Mo": 2.78, "Ta–Mo": 2.78}, "neighbours": {"Ta": "8 Mo (4 at 2.78 and 4 at 2.79 Å), 5 Ta (1 at 3.21 and 4 at 3.22 Å) and 1 Nb at 3.22 Å", "Nb": "8 Mo at 2.78 Å, 4 Nb at 3.22 Å and 2 Ta at 3.22 Å", "Mo1": "8 Ta at 2.78 Å and 6 Mo at 3.22 Å", "Mo2": "4 Nb at 2.78 Å, 4 Ta at 2.79 Å and 6 Mo (1 at 3.21 and 5 at 3.22 Å)"}, "lowest_mixture_of_other_formulas": [{"formula": "Ta2Nb3Mo4", "space_group": "P-3m1", "share_of_atoms": 0.5, "formation_energy_eV_per_atom": -0.156, "structure_is_by_analogy": true}, {"formula": "Ta2Mo3", "space_group": "I4/mmm", "share_of_atoms": 0.278, "formation_energy_eV_per_atom": -0.199, "structure_is_from": "Alexandria"}, {"formula": "TaMo", "space_group": "Pm-3m", "share_of_atoms": 0.222, "formation_energy_eV_per_atom": -0.199, "structure_is_from": "OQMD"}], "energy_above_that_mixture_meV_per_atom": 2}, "structure": {"cell": {"a": 3.216, "c": 9.654}, "sites": [["Ta", "2g", 0, 0, 0.3336], ["Nb", "1a", 0, 0, 0], ["Mo", "1d", 0.5, 0.5, 0.5], ["Mo", "2h", 0.5, 0.5, 0.1664]], "relaxed_in": "r²SCAN", "before_relaxation": {"source": "a calculated one from the Alexandria database", "space_group": "P4/mmm", "cell": {"a": 3.232, "c": 9.668}, "sites": [["Ta", "2g", 0, 0, 0.3335], ["Nb", "1a", 0, 0, 0], ["Mo", "1d", 0.5, 0.5, 0.5], ["Mo", "2h", 0.5, 0.5, 0.1667]]}}, "notes_on_the_results": {"notes": ["The relaxed crystal is itself among the listed phases, one from Alexandria.", "No lower state came from starting with parallel spins."]}, "run_times": {"relaxation_and_ground_state": ["The learned potential PET-MAD, first guess at the structure, which DFT may not use (6 atoms): 12 s on 4 vCPUs (Intel Xeon).", "r²SCAN single point, 5 runs (6 atoms): from 6 s (100 k-points, spin-polarised) to 13 s (324 k-points, spin-polarised, light settings) on 4 vCPUs (AMD EPYC), summing to 44 s.", "r²SCAN relaxation (6 atoms, 384 k-points, 5 steps): 12 s on 4 vCPUs (AMD EPYC).", "r²SCAN relaxation (6 atoms, 864 k-points, 4 steps): 8 s on 16 vCPUs (AMD EPYC).", "r²SCAN single point with band energies (6 atoms, 432 k-points, bands at 211 k-points): 18 s on 4 vCPUs (AMD EPYC).", "r²SCAN single point with density of states (6 atoms, 243 k-points, 1,944-point k-mesh for the density of states): 12 s on 4 vCPUs (AMD EPYC).", "r²SCAN+SOC single point with density of states (6 atoms, 243 k-points, 1,944-point k-mesh for the density of states): 13 s on 16 vCPUs (AMD EPYC).", "Together these used 12 vCPU-minutes."]}}